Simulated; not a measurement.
{"formula": "CoPt", "space_group": "I4_1/amd", "property": "orbital make-up of the electronic states", "method": {"name": "r²SCAN, with Löwdin's projections of the states", "program": "our DFT code", "known_error": "In our tests on 61 crystals, our DFT code and VASP agreed within 0.05 eV on a centre and 1 point on a share nine times in ten, but another choice of orbitals often changes a share by 10 to 60% of itself, and typically moves a centre by 0.1 eV, or by 0.3 for an early metal's d and 0.7 for a metal's p."}, "notes": ["Our DFT code projects the states on free atoms' orbitals, made orthogonal by Löwdin's method, and our own script averages over energy, so counts and shares are approximate.", "A shell's centre is the mean energy of the middle 80% of its filled states, over all its element's atoms, and its marks are the means around their 10% and 90% points. Its count includes its share of the bonds, so a formally empty shell has one too.", "Energies are from the Fermi level, and states are counted down to −12 eV. A shell may have gaps between its marks, so its centre is a mean and needn't be a level. Weight in a distant band can pull a mark far out, and the centre too.", "Densities of states are of both spins, and are converged to about 5%, except beside narrow peaks and in dips. Those at the Fermi level are averaged over about 0.1 eV, so beside a steep edge they take in its tail.", "The rest of the states lies in shells that aren't named, such as most elements' outer s, or in no orbital, as between the atoms. Most metals' empty p shells aren't projected on, so their neighbours' counts and shares take in part of that weight.", "These states are calculated without spin–orbit coupling, which would split Pt 5d.", "The remaining notes are on the crystal's structure and ground state.", "r²SCAN puts the magnetic metals Cr, Fe and Co too low in energy beside many of their compounds, so one that has been made can seem unstable, most of all where that element is among its competing phases.", "r²SCAN can give a metal moments that are too large, or that the real one lacks, and can choose the wrong order."], "caution": "The crystal's structure or ground state is in some doubt; see the notes after the results.", "structure": {"origin_choice": 2, "cell": {"a": 3.788, "c": 7.453}, "sites": [["Co", "4a", 0, 0.75, 0.125], ["Pt", "4b", 0, 0.25, 0.375]], "relaxed_in": "r²SCAN", "starting_structure": "a calculated one from the Alexandria database"}, "values": {"filled_shells": {"Co 3d": {"electrons_per_atom": 7.6, "centre_eV": -2.75, "lower_mark_eV": -5.2, "upper_mark_eV": -0.7}, "Pt 5d": {"electrons_per_atom": 9.0, "centre_eV": -3.86, "lower_mark_eV": -6.2, "upper_mark_eV": -1.1}}, "states_at_the_fermi_level_per_eV_per_atom": 0.7, "mean_states_per_eV_per_atom_in_ranges_from_the_fermi_level": {"−1.5 to 0 eV": 1.16, "−0.3 to 0 eV": 0.78, "0 to 0.3 eV": 0.66, "0 to 1.5 eV": 0.92}, "shares_at_the_fermi_level_percent": {"Co 3d": 61, "Pt 5d": 26, "the rest": 14}, "states_at_the_fermi_level_per_eV_per_atom_of_its_element": {"Co 3d": 0.85, "Pt 5d": 0.36}}, "ground_state": {"method": "r²SCAN", "program": "our DFT code", "energy_above_hull_meV_per_atom": 43, "magnetic_order": "ferromagnetic"}, "notes_on_the_results": {"notes": ["Within 1.5 eV of the Fermi level the density of states, per eV and atom and averaged over about 0.1 eV, is highest (1.81) at the lower end of that range. Within 1.5 eV of the Fermi level it is lowest (0.46) at the upper end of that range.", "The remaining notes are on the crystal's structure and ground state.", "Another structure of this formula, a measured one (COD 1525472) in space group P4/mmm, lies 40 meV per atom below the crystal."]}, "run_times": {"this_property": ["Our DFT code, r²SCAN single point with density of states (4 atoms, 11×11×11 k-mesh, 19×19×19 k-mesh for the density of states, spin-polarised): 20 s on 16 vCPUs (AMD EPYC)."]}}